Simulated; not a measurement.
{"formula": "MgMnIn4S8", "space_group": "R3m", "property": "magnetic ground state among collinear orders", "method": {"name": "r²SCAN", "program": "dft", "known_error": "On insulators without a U in our tests, it told rightly whether a magnet has a net moment or is an antiferromagnet in 124 of 135, missed measured ordered moments by 0.4 μB on average, and gave an order to 9 of 22 that really have none. Its competing phases and elements may have used one too. Put on one zero, their energies agreed within 0.13 meV per atom in nine of ten, but about one magnetic run in fifty ended in another state."}, "notes": ["The moments are spins alone, and a site's is that within a sphere whose radius is about 0.4 of its atom's shortest bond."], "caution": "Some of these results are doubtful; see the notes after them.", "structure": {"cell": {"a": 7.652, "c": 18.526}, "sites": [["Mg", "3a", 0, 0, 0], ["Mn", "3a", 0, 0, 0.3753], ["In", "3a", 0, 0, 0.7607], ["In", "9b", 0.1625, 0.8375, 0.2144], ["S", "3a", 0, 0, 0.1342], ["S", "3a", 0, 0, 0.6238], ["S", "9b", 0.1525, 0.8475, 0.4642], ["S", "9b", 0.1768, 0.8232, 0.9613]], "relaxed_in": "r²SCAN", "starting_structure": "a calculated one from the Alexandria database"}, "values": {"magnetic_order": "antiferromagnetic", "kind_of_order_is_decided_in_this_method": true, "net_moment_μB_per_formula_unit": 0.0, "site_moments_μB": {"Mn": [4.35, -4.35]}, "list_of_orders": [{"order": "the ground state's order (spins opposed in 2/3 of the Mn–Mn pairs at 7.59 Å)", "energy_meV_per_magnetic_atom": -10.4}, {"order": "spins opposed in 1/3 of the Mn–Mn pairs at 7.59 Å", "energy_meV_per_magnetic_atom": -8.0}, {"order": "spins opposed in all of the Mn–Mn pairs at 7.59 Å", "energy_meV_per_magnetic_atom": -7.1}, {"order": "parallel spins", "energy_meV_per_magnetic_atom": 0}]}, "ground_state": {"method": "r²SCAN", "program": "dft", "energy_above_hull_meV_per_atom": 18}, "notes_on_the_results": {"notes": ["By their coarse meshes of k-points, the list's energies can be several meV off.", "Spins are opposed in 2/3 of the Mn–Mn pairs at 7.59 Å and in 2/3 at 7.65 Å. The spins form alternating (012) layers, 5.4 Å apart. With its spins parallel, the net moment is 5.00 μB per formula unit, which counts the spin outside the spheres too.", "This is the lowest state found from four collinear starts. The list's distances and energies, per Mn, are from rougher runs with fewer k-points, on the structure relaxed from parallel spins. With the full k-points, and relaxed only where that promised a gain, this state lies 10.2 meV per Mn below parallel spins. Relaxing this order promised next to no gain, so its structure is the one to which the parallel start relaxed.", "Without a U, the gap in r²SCAN of a compound with moments on an open d shell can be several times too narrow."]}}